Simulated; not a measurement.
{"formula": "Hf4NbN5", "space_group": "I4/m", "property": "optical response and colour of a metal", "method": {"name": "r²SCAN", "program": "dft", "known_error": "In our tests on 21 metals, its reflectance near 633 nm missed the measured one by 4 percentage points in the median, but by 19 to 28 in copper, TiN and AuAl₂, and in an earlier test by 38 in VN."}, "notes": ["The spectrum is that of independent particles, without local fields or spin–orbit coupling. The free electrons' damping isn't calculated, but taken as 0.1 eV. The transitions between bands are smeared by 0.1 eV, and their lifetimes, which would smooth peaks and dips, are left out.", "A reflectance is a flat surface's at normal incidence, and the colour is that of its mirror reflection in daylight. They and ε are means over polarisations. The film is free-standing and has that mean ε, and the sunlight is AM1.5G. The sphere is far smaller than the wavelength, and a value for a range is a mean over photon energy.", "The lowest plasmon is taken as the first energy at which ε₁ rises through zero with an ε₂ under 2, or under 5 if that zero is sharp. The strongest peak of energy loss can lie far higher."], "structure": {"cell": {"a": 7.131, "c": 4.502}, "sites": [["Hf", "8h", 0.2002, 0.3919, 0], ["Nb", "2a", 0, 0, 0], ["N", "2b", 0, 0, 0.5], ["N", "8h", 0.1015, 0.6907, 0]], "relaxed_in": "r²SCAN", "starting_structure": "a calculated one from the Alexandria database"}, "values": {"unscreened_plasma_energy_of_free_electrons_eV": 6.61, "least_unscreened_plasma_energy_over_polarisations_eV": 4.87, "polarisation_of_plasmon_and_onset": "along c", "lowest_plasmon_eV": 3.71, "interband_onset_eV": null, "width_of_clear_window_above_plasmon_eV": 0.0, "reflectance_percent": {"450 nm": 75, "550 nm": 83, "633 nm": 84, "650 nm": 85}, "permittivity_at_633_nm": {"ε1": -22, "ε2": 11}, "interband_ε2": {"0.5 eV": 22, "0.75 eV": 35, "1 eV": 26, "1.25 eV": 72, "1.5 eV": 35, "2 eV": 9.8, "3 eV": 2.8, "5 eV": 3.0}, "plasmonic_quality_−ε1/ε2_at_633_nm": 1.9, "colour_CIELAB": {"L*": 93, "a*": -1, "b*": 6, "C*": 6}, "sunlight_absorbed_by_an_opaque_piece_percent": 21, "daylight_through_a_10_nm_film_percent": 35, "width_of_hyperbolic_range_eV": 0.0, "absorption_of_a_small_sphere_in_water_um2_per_um3": {"400 to 700 nm": 32, "700 to 1350 nm": 1.7}, "mean_interband_ε2_from_800_to_2500_nm": 41}, "ground_state": {"method": "r²SCAN", "program": "dft", "energy_above_hull_meV_per_atom": 47, "magnetic_order": "none"}, "notes_on_the_results": {"notes": ["The free electrons' plasma energy is 6.61 eV (4.9 across c and 9.1 along c). The plasmon is given for light polarised along c, where the crystal conducts best. With the transitions between bands, the lowest plasmon lies at 3.71 eV, where that polarisation's ε₁ rises through zero and ε₂, with the free electrons' part, is 1.9. By axis, the lowest plasmons are: none under 8 eV (a zero at 0.76 eV is too damped) across c and 3.71 eV along c.", "Up to 8 eV, the mean ε₂ of the transitions between bands has a local peak of 73 at 1.3 eV. For light polarised along c, the ε₂ of the transitions between bands is already over 1 at 0.3 eV, the lowest energy that is looked at, so no onset is given. It is over 1 at the plasmon, so no clear window, in which it would stay under 1, opens there.", "At 633 nm, depending on the polarisation, it reflects 82% across c and 89% along c, a contrast of 7 points.", "Between 0.5 and 5 eV, a small sphere of it in water absorbs with its most prominent peak at 3.21 eV, where its cross-section for each volume is 123 μm² per μm³ and ε is −2.4 + 2.1i for the polarisation that absorbs most. The sphere's plasmon needs ε₁ near −3.5 and a small ε₂.", "From 0.77 eV to 1.26 eV, ε₁ is negative for one polarisation and positive for another, and that is the widest of several such stretches. But to count as hyperbolic it has to be larger in size than ε₂ in both, and no such range is 0.05 eV wide. Within that stretch it comes nearest at 1.08 eV, where ε is 35 + 50i across c and −57 + 12i along c."]}, "run_times": {"this_property": ["r²SCAN single point with independent-particle optics (10 atoms, 500 k-points, 250-point k-mesh for the optics, 137 bands, k·p interpolation between the k-points): 97 s on 4 vCPUs (AMD EPYC)."]}}